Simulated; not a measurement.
{"formula": "Na2BaNb2O7", "space_group": "Imm2", "property": "spin–orbit splittings at the band edges", "method": {"name": "r²SCAN with spin–orbit coupling", "program": "dft", "known_error": "In our tests on 11 semiconductors with no atom heavier than tellurium, r²SCAN's split-off energies were typically 5% under the measured ones (in Carrier and Wei, arXiv:cond-mat/0403409), while its gaps are usually too narrow, and its spin splittings have had only one test against measurement (Sakano et al., arXiv:1205.3005)."}, "notes": ["The bands, and so the gap, were made self-consistent with spin–orbit coupling, with no atom moved.", "Coordinates of k are in the reciprocal axes of the conventional cell.", "The remaining notes are on the crystal's structure and ground state.", "The gap in r²SCAN is typically 20 to 30% too narrow, by our tests."], "values": {"r²SCAN_gap_without_the_coupling_eV": 2.87, "r²SCAN_gap_with_the_coupling_eV": 2.87, "valence_top_at": "zone-boundary point k = (0.5, 0, 0.5)", "conduction_bottom_at": "near k = (0.02, 1, 0)", "valence_spin_splitting_meV": 0, "valence_spin_splitting_coefficient_α_eV_Å": "under 0.05", "conduction_spin_splitting_meV": 11, "conduction_spin_splitting_coefficient_α_eV_Å": 0.17}, "structure": {"cell": {"a": 4.004, "b": 19.304, "c": 4.231}, "sites": [["Na", "4d", 0, 0.2591, 0], ["Ba", "2a", 0, 0, 0.4724], ["Nb", "4d", 0, 0.3914, 0.4549], ["O", "2b", 0, 0.5, 0.5113], ["O", "4d", 0, 0.0997, -0.0009], ["O", "4d", 0, 0.296, 0.5035], ["O", "4d", 0, 0.3967, 0.0141]], "relaxed_in": "r²SCAN", "starting_structure": "a calculated one from the Alexandria database"}, "ground_state": {"method": "r²SCAN", "program": "dft", "energy_above_hull_meV_per_atom": 30, "magnetic_order": "none"}, "notes_on_the_results": {"notes": ["Without the coupling, neither edge is a threefold level that lies clear of the other bands, so no split-off energy is given.", "Spins at the valence edge: the band's two branches lie within 1 meV of each other. Near the zone-boundary point k = (0.5, 0, 0.5) they have no splitting that is linear in k, or one with a coefficient under 0.05 eV Å. The fit gives about 0.007, which is too small to be resolved here.", "Spins at the conduction edge: the band's two branches lie 11 meV apart. The edge lies 0.033 Å⁻¹ from the zone-boundary point k = (0, 1, 0), where time reversal makes them meet, and 3.0 meV lower than the band there. Near that point they part by 2αk, with a linear coefficient α of 0.17 eV Å along [1 0 0] and next to nothing across it. The spins keep mostly to one axis, along [0 1 0]. Their component along it makes up 99% of their squared length, with each direction of k weighted by its splitting squared. Rashba's pattern makes up 43% of the spins' squared length, with the same weights."]}, "run_times": {"this_property": ["r²SCAN+SOC single point with band energies (12 atoms, 64 k-points, with a search for the band edges over many further k-points): 30 s on 16 vCPUs (Intel Xeon)."]}}